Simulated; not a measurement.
{"formula": "Cs4AtBr3", "space_group": "Cmmm", "property": "refractive index and optical absorption", "method": {"name": "r²SCAN with spin–orbit coupling, by independent particles, with the shift that would give HSE06's gap without the coupling, and without excitons, local fields or phonons", "program": "dft", "known_error": "In our tests it missed 15 measured gaps of compounds of Tl, Pb or Bi by 0.4 eV on average, mostly too low, and eight refractive indices were 4% too high."}, "notes": ["Each transition is smeared by 0.1 eV, which limits how well an onset is placed.", "The onsets rest on HSE06's gap, which is too narrow in such halides, and leave out excitons, which lower a real edge and so take back part of that error. In our tests on five, that gap lay from 1.5 eV under the measured edge of absorption to 0.3 above it.", "The remaining notes are on the crystal's structure and ground state.", "Nearly all the compounds of At from which the hull is built are copies of like elements' compounds, so a missing competing phase is likelier than usual.", "Spin–orbit coupling, left out unless a result names it, is strong in At. In our r²SCAN tests it raised four astatides' formation energies by 0.2 eV per At atom, lowered KAtF₄'s by as much, and narrowed the astatides' gaps by up to 0.9 eV.", "The gap in r²SCAN+rVV10 is typically 20 to 30% too narrow, by our tests.", "With spin–orbit coupling a gap in r²SCAN+rVV10 is usually too narrow, so it needn't be nearer the real one than the gap without."], "values": {"refractive_index_at_long_wavelengths": 1.68, "electronic_permittivity": 2.81, "refractive_index_at_589_nm": 1.71, "birefringence_at_long_wavelengths": 0.002, "birefringence_at_589_nm": 0.003, "abbe_number": 26, "onset_of_direct_absorption_at_1_per_μm_eV": 4.09, "onset_above_band_gap_eV": 0.18, "onset_of_direct_absorption_at_10_per_μm_eV": 4.98, "direct_absorption_at_589_nm_per_μm": 0, "efficiency_of_an_ideal_solar_cell_0.5_μm_thick_by_direct_absorption_percent": 0.0}, "structure": {"cell": {"a": 10.431, "b": 14.766, "c": 5.223}, "sites": [["Cs", "4g", 0.2336, 0, 0], ["Cs", "4j", 0, 0.2422, 0.5], ["At", "2c", 0.5, 0, 0.5], ["Br", "2d", 0, 0, 0.5], ["Br", "4e", 0.25, 0.25, 0]], "relaxed_in": "r²SCAN+rVV10", "starting_structure": "a guess, made by putting other elements into another crystal's structure, with its cell estimated from like compounds, by learned potentials and a fit to DFT's volumes"}, "ground_state": {"method": "r²SCAN+rVV10", "program": "dft", "energy_above_hull_meV_per_atom": 54, "magnetic_order": "none"}, "notes_on_the_results": {"notes": ["Every transition is moved up by 0.41 eV, which without the coupling would make the least direct gap 4.59 eV, as in HSE06. The coupling narrows r²SCAN's least direct gap by 0.67 eV, to 3.50 eV, which the shift makes 3.91 eV. It narrows r²SCAN's band gap by 0.67 eV, and the same change turns the 4.59 eV in HSE06 into 3.91 eV.", "Some polarisation reaches 1 per μm at 3.98 eV, and at 4.13 eV all of them do, a spread of 0.15 eV. By axis, it is first reached at 4.12 eV along a, 4.13 eV along b and 3.98 eV along c.", "Up to 11 eV, the mean ε₂, smoothed by 0.1 eV, has peaks of 2.1 at 6.2 eV, 3.5 at 7.6 eV and 2.6 at 8.8 eV.", "Without the coupling, by the same functional and shift, absorption would reach 1 per μm at 4.75 eV, which is 0.16 eV above its band gap of 4.59 eV; the spread between polarisations would be 0.17 eV; the index at 589 nm would be 1.70; the Abbe number would be 29.7; a film's efficiency would be 0.0%."]}, "run_times": {"this_property": ["r²SCAN single point, 2 runs (8 atoms): 10 s (32 k-points) and 16 s (96 k-points) on 4 vCPUs (Intel Xeon).", "r²SCAN single point with band energies, 2 runs (8 atoms, 32 k-points): 17 s (bands at 15 k-points) and 24 s (bands at 52 k-points) on 4 vCPUs (Intel Xeon).", "HSE06 single point with band energies (8 atoms, 12 k-points, bands at 5 k-points): 15 s on 16 vCPUs (AMD EPYC).", "r²SCAN+SOC single point with band energies (8 atoms, 32 k-points, with a search for the band edges over many further k-points): 3.1 min on 16 vCPUs (Intel Xeon).", "r²SCAN+SOC single point with independent-particle optics (8 atoms, 54 k-points, 1,458-point k-mesh for the optics, 132 empty bands): 45 min on 16 vCPUs (Intel Xeon).", "r²SCAN single point with independent-particle optics (8 atoms, 54 k-points, 1,458-point k-mesh for the optics, 66 empty bands): 60 s on 16 vCPUs (AMD EPYC).", "r²SCAN single point with independent-particle optics (8 atoms, 54 k-points, 66 empty bands, k·p interpolation between the k-points): 5.9 min on 4 vCPUs (Intel Xeon).", "Together these used 14 vCPU-hours."]}}